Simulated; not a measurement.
{"material": "CuZn(110) on ZrSi(210) (FeB structure)", "family": "metal films on silicides and a germanide", "design": {"metal": "CuZn(110)", "substrate": "ZrSi(210)"}, "interface": "CuZn(110) on ZrSi(210) (FeB structure)", "metal_structure": "caesium chloride", "model": "A clean film on a clean face, at 0 K. It is strained to a common cell with at least six of its atoms to a layer, and never to a smaller one or a multiple of that, even where the two lattices match, so it usually meets the face at many different sites. The work of adhesion is the work to part them, or twice the metal's surface energy if that is less. The contact angle follows from it by the Young–Dupré equation.", "method": "r²SCAN+rVV10 with PAW at 450 eV, in the DFT code. The learned potential PET-MAD searched for the face's reconstruction and the film's placing, and DFT relaxed the lowest that it found, with the ceramic's lower half held and the film's outer layers rigid. There is no dipole correction. Each material's crystal and surface energy, and an insulator's band edges, were calculated once beforehand, and aren't among this design's timed runs.", "check_against_measurements": {"summary": "No measurement of wetting was found for these crystals, so the values are unchecked. On insulating oxides and halides, the same method's changes were 0.73 J/m² off, against 0.84 for predicting none.", "properties": {}}, "warnings": ["The film is perfectly ordered, and none of its elements is let gather at a face. Its contact angle is only formal."], "work_of_adhesion_J_per_m2": 2.59, "work_to_part_J_per_m2": 2.59, "work_to_part_before_sides_relax_J_per_m2": 3.01, "work_to_part_by_PET_MAD_J_per_m2": 2.26, "given_back_as_sides_relax_J_per_m2": {"film": 0.28, "ceramic": 0.14}, "contact_angle_degrees": 53, "metal_surface_energy_J_per_m2": 1.61, "ceramic_surface_energy_mean_of_both_faces_J_per_m2": 1.79, "first_layer_above_highest_ceramic_atom_angstrom": 1.81, "first_layer_to_nearest_ceramic_atom": {"Cu–Si": {"least_angstrom": 2.31, "mean_angstrom": 2.63, "film_atoms": 9, "film_atoms_near_the_least": 7, "near_means_within_angstrom": 0.35}, "Cu–Zr": {"least_angstrom": 2.64, "mean_angstrom": 2.94, "film_atoms": 9, "film_atoms_near_the_least": 5, "near_means_within_angstrom": 0.35}, "Zn–Si": {"least_angstrom": 2.38, "mean_angstrom": 2.72, "film_atoms": 9, "film_atoms_near_the_least": 5, "near_means_within_angstrom": 0.35}, "Zn–Zr": {"least_angstrom": 2.71, "mean_angstrom": 2.96, "film_atoms": 9, "film_atoms_near_the_least": 8, "near_means_within_angstrom": 0.35}}, "in_the_top_angstrom_of_a_cell_of_the_bare_face": "4 Si and 4 Zr", "area_angstrom2": 109.4, "film_principal_strains": [0.0541, -0.0348], "angle_as_laid_between_film_shortest_in_plane_bond_and_face_shortest_repeat_degrees": 0.0, "k_mesh": [5, 2, 1], "crystals": ["ZrSi is indexed in Pnma, with a = 6.993 Å, b = 3.785 Å, c = 5.306 Å, as DFT relaxed it. It started from the Materials Project's entry mp-893, which PET-MAD relaxed first.", "CuZn is indexed in Pm-3m, with a = 2.906 Å, as DFT relaxed it. It started from the Crystallography Open Database's entry 9008814, which PET-MAD relaxed first."], "structure_relaxed_by_PET_MAD": {"cell_angstrom": [[0.0, 5.306, 0.0], [-20.613, 0.0, 0.0], [0.0, 0.0, 27.932]], "elements": ["Si", "Si", "Si", "Si", "Zr", "Zr", "Zr", "Zr", "Zr", "Zr", "Zr", "Zr", "Si", "Si", "Si", "Si", "Si", "Si", "Si", "Si", "Zr", "Zr", "Zr", "Zr", "Zr", "Zr", "Zr", "Zr", "Si", "Si", "Si", "Si", "Si", "Si", "Si", "Si", "Zr", "Zr", "Zr", "Zr", "Zr", "Zr", "Zr", "Zr", "Si", "Si", "Si", "Si", "Si", "Si", "Si", "Si", "Zr", "Zr", "Zr", "Zr", "Zr", "Zr", "Zr", "Zr", "Si", "Si", "Si", "Si", "Zn", "Zn", "Zn", "Zn", "Zn", "Zn", "Zn", "Zn", "Zn", "Cu", "Cu", "Cu", "Cu", "Cu", "Cu", "Cu", "Cu", "Cu", "Zn", "Zn", "Zn", "Zn", "Zn", "Zn", "Zn", "Zn", "Zn", "Cu", "Cu", "Cu", "Cu", "Cu", "Cu", "Cu", "Cu", "Cu", "Zn", "Zn", "Zn", "Zn", "Zn", "Zn", "Zn", "Zn", "Zn", "Cu", "Cu", "Cu", "Cu", "Cu", "Cu", "Cu", "Cu", "Cu", "Zn", "Zn", "Zn", "Zn", "Zn", "Zn", "Zn", "Zn", "Zn", "Cu", "Cu", "Cu", "Cu", "Cu", "Cu", "Cu", "Cu", "Cu"], "positions_angstrom": [[-3.272, 1.898, 5.5], [-13.578, 1.898, 5.5], [-8.425, 0.754, 5.5], [-18.731, 0.754, 5.5], [-0.593, 2.005, 5.85], [-10.899, 2.005, 5.85], [-5.746, 0.648, 5.85], [-16.052, 0.648, 5.85], [-2.663, 4.64, 6.326], [-12.97, 4.64, 6.326], [-7.816, 3.319, 6.326], [-18.122, 3.319, 6.326], [-5.083, 3.349, 6.205], [-15.389, 3.349, 6.205], [-10.236, 4.609, 6.206], [-20.542, 4.609, 6.206], [-6.059, 1.963, 8.141], [-16.365, 1.963, 8.141], [-0.906, 0.69, 8.142], [-11.212, 0.69, 8.142], [-3.336, 1.999, 8.307], [-13.642, 1.999, 8.307], [-8.488, 0.654, 8.307], [-18.795, 0.654, 8.307], [-5.422, 4.644, 8.825], [-15.728, 4.644, 8.825], [-0.268, 3.316, 8.825], [-10.575, 3.316, 8.825], [-7.848, 3.38, 8.988], [-18.154, 3.38, 8.988], [-2.694, 4.579, 8.988], [-13.001, 4.579, 8.988], [-8.785, 1.937, 10.703], [-19.078, 1.915, 10.732], [-3.622, 0.738, 10.724], [-13.928, 0.725, 10.722], [-6.046, 2.026, 10.887], [-16.355, 1.996, 10.85], [-0.889, 0.638, 10.864], [-11.211, 0.648, 10.893], [-8.11, 4.667, 11.386], [-18.415, 4.626, 11.443], [-2.944, 3.327, 11.428], [-13.261, 3.299, 11.456], [-0.213, 3.355, 11.546], [-10.543, 3.355, 11.57], [-5.373, 4.623, 11.579], [-15.685, 4.589, 11.524], [-6.313, 0.748, 13.367], [-16.671, 0.669, 13.235], [-1.158, 1.959, 13.268], [-11.51, 1.915, 13.4], [-8.764, 2.025, 13.4], [-19.063, 1.978, 13.527], [-3.586, 0.697, 13.481], [-13.978, 0.61, 13.475], [-0.488, 4.679, 13.867], [-10.898, 4.627, 13.951], [-5.656, 3.35, 13.975], [-16.034, 3.27, 13.813], [-2.914, 3.398, 14.203], [-13.39, 3.303, 14.259], [-8.152, 4.665, 14.087], [-18.447, 4.554, 14.297], [-14.881, 4.532, 16.187], [-12.542, 5.984, 16.141], [-17.258, 8.216, 16.287], [-21.862, 4.482, 16.472], [-19.545, 6.049, 16.206], [-24.192, 7.334, 16.17], [-28.679, 3.296, 16.077], [-26.381, 6.001, 16.033], [-30.983, 7.457, 15.914], [-14.752, 7.244, 16.076], [-12.464, 3.415, 16.418], [-16.858, 5.882, 15.577], [-21.72, 7.225, 15.631], [-19.684, 3.379, 16.16], [-24.245, 4.732, 16.105], [-28.88, 6.081, 16.047], [-26.264, 3.324, 16.638], [-30.882, 4.785, 16.52], [-16.154, 6.188, 18.144], [-13.827, 7.893, 18.326], [-18.337, 4.474, 18.164], [-22.99, 6.102, 18.192], [-20.837, 7.854, 18.226], [-25.342, 4.618, 18.405], [-29.872, 6.069, 18.375], [-27.691, 7.432, 18.211], [-32.192, 4.385, 18.467], [-13.848, 5.281, 18.305], [-32.123, 7.047, 18.243], [-16.069, 3.515, 18.355], [-20.618, 5.23, 18.412], [-18.461, 7.146, 18.248], [-23.173, 3.42, 18.241], [-27.775, 4.805, 17.996], [-25.265, 7.154, 18.399], [-29.876, 3.363, 18.344], [-15.095, 4.502, 20.377], [-12.805, 6.271, 20.377], [-17.385, 8.039, 20.377], [-21.966, 4.502, 20.377], [-19.676, 6.271, 20.377], [-24.256, 8.039, 20.377], [-28.837, 4.502, 20.377], [-26.546, 6.271, 20.377], [-31.127, 8.039, 20.377], [-15.095, 7.155, 20.377], [-12.804, 3.618, 20.377], [-17.385, 5.386, 20.377], [-21.966, 7.155, 20.377], [-19.675, 3.618, 20.377], [-24.256, 5.386, 20.377], [-28.837, 7.155, 20.377], [-26.546, 3.618, 20.377], [-31.127, 5.386, 20.377], [-16.24, 6.271, 22.432], [-13.95, 8.039, 22.432], [-18.53, 4.502, 22.432], [-23.111, 6.271, 22.432], [-20.821, 8.039, 22.432], [-25.401, 4.502, 22.432], [-29.982, 6.271, 22.432], [-27.692, 8.039, 22.432], [-32.272, 4.502, 22.432], [-13.95, 5.386, 22.432], [-32.272, 7.155, 22.432], [-16.24, 3.618, 22.432], [-20.821, 5.386, 22.432], [-18.53, 7.155, 22.432], [-23.111, 3.618, 22.432], [-27.692, 5.386, 22.432], [-25.401, 7.155, 22.432], [-29.982, 3.618, 22.432]]}, "structure_relaxed_by_DFT": {"cell_angstrom": [[0.0, 5.306, 0.0], [-20.613, 0.0, 0.0], [0.0, 0.0, 27.932]], "elements": ["Si", "Si", "Si", "Si", "Zr", "Zr", "Zr", "Zr", "Zr", "Zr", "Zr", "Zr", "Si", "Si", "Si", "Si", "Si", "Si", "Si", "Si", "Zr", "Zr", "Zr", "Zr", "Zr", "Zr", "Zr", "Zr", "Si", "Si", "Si", "Si", "Si", "Si", "Si", "Si", "Zr", "Zr", "Zr", "Zr", "Zr", "Zr", "Zr", "Zr", "Si", "Si", "Si", "Si", "Si", "Si", "Si", "Si", "Zr", "Zr", "Zr", "Zr", "Zr", "Zr", "Zr", "Zr", "Si", "Si", "Si", "Si", "Zn", "Zn", "Zn", "Zn", "Zn", "Zn", "Zn", "Zn", "Zn", "Cu", "Cu", "Cu", "Cu", "Cu", "Cu", "Cu", "Cu", "Cu", "Zn", "Zn", "Zn", "Zn", "Zn", "Zn", "Zn", "Zn", "Zn", "Cu", "Cu", "Cu", "Cu", "Cu", "Cu", "Cu", "Cu", "Cu", "Zn", "Zn", "Zn", "Zn", "Zn", "Zn", "Zn", "Zn", "Zn", "Cu", "Cu", "Cu", "Cu", "Cu", "Cu", "Cu", "Cu", "Cu", "Zn", "Zn", "Zn", "Zn", "Zn", "Zn", "Zn", "Zn", "Zn", "Cu", "Cu", "Cu", "Cu", "Cu", "Cu", "Cu", "Cu", "Cu"], "positions_angstrom": [[-3.272, 1.898, 5.5], [-13.578, 1.898, 5.5], [-8.425, 0.754, 5.5], [-18.731, 0.754, 5.5], [-0.593, 2.005, 5.85], [-10.899, 2.005, 5.85], [-5.746, 0.648, 5.85], [-16.052, 0.648, 5.85], [-2.663, 4.64, 6.326], [-12.97, 4.64, 6.326], [-7.816, 3.319, 6.326], [-18.122, 3.319, 6.326], [-5.083, 3.349, 6.205], [-15.389, 3.349, 6.205], [-10.236, 4.609, 6.206], [-20.542, 4.609, 6.206], [-6.059, 1.963, 8.141], [-16.365, 1.963, 8.141], [-0.906, 0.69, 8.142], [-11.212, 0.69, 8.142], [-3.336, 1.999, 8.307], [-13.642, 1.999, 8.307], [-8.488, 0.654, 8.307], [-18.795, 0.654, 8.307], [-5.422, 4.644, 8.825], [-15.728, 4.644, 8.825], [-0.268, 3.316, 8.825], [-10.575, 3.316, 8.825], [-7.848, 3.38, 8.988], [-18.154, 3.38, 8.988], [-2.694, 4.579, 8.988], [-13.001, 4.579, 8.988], [-8.824, 1.938, 10.702], [-19.119, 1.911, 10.726], [-3.663, 0.744, 10.724], [-13.965, 0.721, 10.721], [-6.09, 2.018, 10.896], [-16.403, 1.98, 10.858], [-0.937, 0.655, 10.874], [-11.253, 0.66, 10.903], [-8.173, 4.673, 11.371], [-18.481, 4.622, 11.425], [-3.013, 3.336, 11.414], [-13.329, 3.295, 11.44], [-0.285, 3.367, 11.528], [-10.62, 3.35, 11.564], [-5.44, 4.622, 11.573], [-15.758, 4.578, 11.503], [-6.402, 0.759, 13.362], [-16.764, 0.652, 13.217], [-1.247, 1.975, 13.244], [-11.592, 1.911, 13.416], [-8.85, 2.05, 13.395], [-19.158, 1.978, 13.513], [-3.682, 0.717, 13.475], [-14.064, 0.583, 13.464], [-0.565, 4.688, 13.827], [-10.982, 4.61, 13.93], [-5.74, 3.366, 13.964], [-16.101, 3.262, 13.764], [-2.979, 3.422, 14.181], [-13.465, 3.27, 14.252], [-8.242, 4.687, 14.058], [-18.517, 4.538, 14.296], [-14.907, 4.555, 16.118], [-12.585, 6.044, 16.083], [-17.28, 8.228, 16.226], [-21.874, 4.434, 16.43], [-19.579, 6.025, 16.166], [-24.194, 7.387, 16.14], [-28.702, 3.376, 16.039], [-26.357, 6.017, 15.994], [-30.999, 7.515, 15.905], [-14.804, 7.263, 16.032], [-12.507, 3.476, 16.358], [-16.914, 5.888, 15.519], [-21.742, 7.212, 15.575], [-19.697, 3.363, 16.118], [-24.241, 4.755, 16.057], [-28.861, 6.133, 15.988], [-26.287, 3.332, 16.606], [-30.915, 4.881, 16.472], [-16.18, 6.184, 18.065], [-13.831, 7.907, 18.261], [-18.333, 4.497, 18.101], [-23.001, 6.068, 18.111], [-20.852, 7.807, 18.151], [-25.316, 4.582, 18.343], [-29.869, 6.091, 18.315], [-27.711, 7.461, 18.144], [-32.213, 4.392, 18.398], [-13.865, 5.304, 18.22], [-32.133, 7.042, 18.161], [-16.077, 3.51, 18.271], [-20.627, 5.186, 18.345], [-18.471, 7.173, 18.17], [-23.164, 3.378, 18.194], [-27.747, 4.851, 17.966], [-25.284, 7.11, 18.325], [-29.895, 3.4, 18.247], [-15.102, 4.497, 20.29], [-12.811, 6.266, 20.29], [-17.392, 8.034, 20.29], [-21.972, 4.497, 20.29], [-19.682, 6.266, 20.29], [-24.263, 8.034, 20.29], [-28.843, 4.497, 20.29], [-26.553, 6.266, 20.29], [-31.134, 8.034, 20.29], [-15.101, 7.15, 20.29], [-12.811, 3.613, 20.29], [-17.392, 5.381, 20.29], [-21.972, 7.15, 20.29], [-19.682, 3.613, 20.29], [-24.263, 5.381, 20.29], [-28.843, 7.15, 20.29], [-26.553, 3.613, 20.29], [-31.134, 5.381, 20.29], [-16.247, 6.266, 22.345], [-13.956, 8.034, 22.345], [-18.537, 4.497, 22.345], [-23.118, 6.266, 22.345], [-20.827, 8.034, 22.345], [-25.408, 4.497, 22.345], [-29.988, 6.266, 22.345], [-27.698, 8.034, 22.345], [-32.279, 4.497, 22.345], [-13.956, 5.381, 22.345], [-32.279, 7.15, 22.345], [-16.247, 3.613, 22.345], [-20.827, 5.381, 22.345], [-18.537, 7.15, 22.345], [-23.118, 3.613, 22.345], [-27.698, 5.381, 22.345], [-25.408, 7.15, 22.345], [-29.988, 3.613, 22.345]]}, "run_times": ["search of a film's placings with PET-MAD (136 atoms): 87 s on 16 vCPUs (AMD EPYC).", "r²SCAN+rVV10 relaxation of a slab, 5 runs (64 to 136 atoms): 78 to 954 s each on 16 vCPUs (AMD EPYC, Intel Xeon)."]}